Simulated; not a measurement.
{"fragment": "SiH2I", "formula": "SiH2I", "covered_by": "Cl*, 12 in the cell, or 8.9 a nm²", "face": "Mo₃Si(110)", "about": "Part of a network of reactions for the thermal atomic layer deposition of Mo3Si on itself. The slab was cut from the crystal at rev-vdW-DF2's lattice (a = 4.891 Å), and is 6.7 Å thick, with its lowest 44% of atoms held and Si outermost. In rev-vdW-DF2 it had the lowest surface energy of 15 endings of 5 low-index faces that aren't polar, each in its smallest cell, at chemical potentials midway between those of the film's equilibria with its two neighbouring solids. In rev-vdW-DF2's tests of this slab with Cl, CO and an adatom, a finer k-mesh than the energies' moved an energy of adsorption by up to 0.008 eV (0.5%), a wider cell (where the site was the same) by 0.005 eV (0.3%), and more held layers by 0.05 eV (3.1%), where the percentages are of those energies' mean size.", "method": "Plane-wave PAW DFT in our DFT code. rev-vdW-DF2 made the structures and vibrations, from starts that learned potentials proposed, and r²SCAN+rVV10, optB88-vdW and RPBE are single points on those structures. optB88-vdW is close kin to rev-vdW-DF2, so their agreement shows little. RPBE has no dispersion, so it binds large fragments too weakly, to the slab and to each other. A star marks what is adsorbed. Energies are electronic, with no zero-point energy unless they say so. PET-MAD ran with D3 dispersion. The slab is Mo48Si24, with its lowest 32 atoms held, in a cell of 1.35 nm² by 25 Å, with a dipole correction. Its k-mesh is 2×2 shifted for structures and 3×3 shifted for energies, which are extrapolated from a Gaussian smearing of 0.2 eV. Each energy had a search for lower electronic states. rev-vdW-DF2's also tested for a magnet, and the other methods have spin only where it found one. In a bond or a structure the slab's atoms are marked (s) and the layer's (l), and z is from the slab's highest atom under the layer alone. Atoms count as bonded within 1.22 times the sum of their covalent radii plus 0.1 Å, and hollows of different stacking aren't told apart. Wavenumbers are with the slab held still, so by the reduced mass the stretch of a bond to one of its atoms is too low, by up to about half where that atom is much the lighter. The layer is held still too, so the stretch of a heavy atom's bond to one of its light atoms can be several times too low. The layer's copies are spectators, and whatever the equation names is added to them. Every structure has that same count, which stay whole on the slab but are arranged anew, and its energy is taken against the layer alone, as its own search arranged it, which needn't be the lowest way. What is added can squeeze the spectators into the rest of a small cell, which can cost more than on a wide face at this coverage. Only a metal atom that is added, bare or in a complex, may bond to spectators, and not if one of its ligands is their like. Any other bond to one counts as another species, and so as another step. Whether such a layer would form, or last at a process's temperature, isn't tested here.", "the_layer_alone_in_rev-vdW-DF2": {"copies_by_their_bonds": {"Cl to 1 Mo": 4, "Cl to 1 Si": 4, "Cl to 1 Mo and 1 Si": 4}}, "known_errors": ["Against 9 binding energies of H, O and small molecules on Ru, Rh and Ir, derived from measurements, the mean absolute error was 0.33 eV (29% of the mean size) in rev-vdW-DF2, 0.49 (43%) in r²SCAN+rVV10, 0.33 (29%) in optB88-vdW and 0.29 (25%) in RPBE. In rev-vdW-DF2, all of them were too strong. RPBE's error is mostly that of NH₃ and two alkanes, which it binds too weakly or not at all. In rev-vdW-DF2, 7 differences between them of over 0.2 eV (0.61 on average) were 25% off, and 100% had the right sign. So rev-vdW-DF2 missed our pass mark (0.2 eV and 25%, with differences under 50% off and 85% right in sign). Trends between faces are barely tested. No measured case had a halogen, a precursor or a large ligand, or was on Mo or a compound.", "That check is of clean faces. Among spectators only two values were checked, water's binding among O on Ru and CO's barrier to burning among O on Rh (with 0.44 of a layer, against the measured 0.5), and the mean absolute error was 0.18 eV (20% of the mean size) in rev-vdW-DF2, 0.33 (37%) in r²SCAN+rVV10, 0.18 (21%) in optB88-vdW and 0.27 (30%) in RPBE. These are too few for a pass.", "A lower arrangement may exist. A fragment that is no step's reactant has seldom had such a start.", "Of 161 random states and tops on covered faces, a search twice as long from another seed found one lower by over 0.1 eV for 29 (18%), by 1.12 eV at most, and only a higher one for 25. It found one for 1 of the 2 that had none.", "In 14 random cases with no spin in the narrower cells, VASP's r²SCAN+rVV10 gave the saddles' heights over their two ends within 0.008 eV of this program's on average (1.0% of their mean size), and 0.04 eV at worst."], "search": "The learned potential PET-MAD relaxed 64 starts, and then 32 changes to the lowest. One more had DFT's state on the clean face, held while the spectators settled. Some were set aside, as it bonded to a spectator (16 starts); a spectator rose out of contact with the slab (10 starts). Another learned potential relaxed the lowest again. DFT relaxed 6 of the proposed structures.", "reaction": "SiH4(g) + HI(g) → SiH2I* + 1.5 H2(g)", "its_energy_eV": {"covered": {"rev-vdW-DF2": -0.27, "r²SCAN+rVV10": -0.25, "optB88-vdW": -0.19, "RPBE": 1.07, "range": "1.34 eV, 301% of their mean size (0.08 eV without RPBE)", "signs": "differ, but only by RPBE's"}, "clean": {"rev-vdW-DF2": -2.01, "r²SCAN+rVV10": -1.99, "optB88-vdW": -2.01, "RPBE": -1.2}}, "rise_from_the_clean_face_eV": {"rev-vdW-DF2": 1.75, "r²SCAN+rVV10": 1.73, "optB88-vdW": 1.82, "RPBE": 2.27, "range": "0.54 eV, 29% of their mean size (0.09 eV without RPBE)", "signs": "agree"}, "in_rev-vdW-DF2": {"bonded": "Si to 1 Mo and 1 Si; H to 1 Mo", "bonded_on_the_clean_face": "Si to 1 Mo; I to 1 Mo", "bonds_to_the_slab_Å": {"Si1–Si(s)": [2.3], "Si1–Mo(s)": [2.85], "H3–Mo(s)": [1.91]}, "own_bonds_Å": {"Si1–H2": 1.48, "Si1–H3": 1.61, "Si1–I4": 2.44}, "bader_charge_e": 0.07, "bader_charges_e": {"Si1": 1.66, "H2": -0.61, "H3": -0.58, "I4": -0.41}, "work_function_eV": {"the_layer_alone": 5.84, "with_it": 5.59}, "wavenumbers_cm-1": "28 41 75 169 256 407 497 686 718 1277 1473 2194", "to_the_nearest_spectators_Å": ["H2–Cl(l) 2.88", "H2–Cl(l) 2.95", "Si1–Cl(l) 3.33"], "structure_Å": "Si1 0.00 0.00 1.68; H2 0.39 1.43 1.78; H3 -1.52 -0.10 1.15; I4 -0.21 -0.81 3.97; Mo(s) -1.48 -0.19 -0.76; Si(s) 1.02 -0.98 -0.14; Cl(l) 0.33 4.29 1.55; Cl(l) 3.17 2.41 1.68; Cl(l) -2.29 2.38 2.06"}, "doubts": ["Some of these results are doubtful; see the notes after them."], "notes_on_the_results": {"doubts": ["In rev-vdW-DF2 2 of 5 starts of SiH2I* on the clean face didn't stay as they were. The lowest of those became SiH2* + I*, 0.51 eV below the given state, which may be short-lived."]}, "run_times": ["a search for a fragment's layers with the learned potential PET-MAD (92 atoms): 3,029 s on 16 vCPUs (AMD EPYC).", "anneals by molecular dynamics, and relaxations with a learned potential, and not DFT (84 atoms): 100 s on one shared H100.", "relaxations with a learned potential, and not DFT, 2 runs (84 to 88 atoms): 2 to 3 s each on one shared H100.", "rev-vdW-DF2 relaxation of a slab in our DFT code, 11 runs (84 to 88 atoms): 75 to 168 s each on 16 vCPUs (AMD EPYC).", "rev-vdW-DF2 single point on a slab in our DFT code, with a search for lower electronic states, 4 runs (84 to 88 atoms): 36 to 332 s each on 16 vCPUs (AMD EPYC).", "a search for a fragment's poses with the learned potential PET-MAD (76 atoms): 168 s on 16 vCPUs (AMD EPYC).", "a search for a fragment's poses among spectators with the learned potential PET-MAD (88 atoms): 375 s on 16 vCPUs (Intel Xeon).", "a search for spectators' places around a held fragment with the learned potential PET-MAD (88 atoms): 158 s on 16 vCPUs (AMD EPYC).", "r²SCAN+rVV10 single point on a slab in our DFT code, with a search for lower electronic states, 2 runs (84 to 88 atoms): 141 to 392 s each on 16 vCPUs (AMD EPYC, Intel Xeon).", "optB88-vdW single point on a slab in our DFT code, with a search for lower electronic states, 2 runs (84 to 88 atoms): 49 to 96 s each on 16 vCPUs (AMD EPYC, Intel Xeon).", "RPBE single point on a slab in our DFT code, with a search for lower electronic states, 2 runs (84 to 88 atoms): 47 to 92 s each on 16 vCPUs (AMD EPYC, Intel Xeon).", "rev-vdW-DF2 force constants of an adsorbate by finite differences in our DFT code (88 atoms): 529 s on 16 vCPUs (Intel Xeon)."]}